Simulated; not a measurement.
{"formula": "Ce2CoGe", "space_group": "P2_1/m", "property": "Bader charges", "method": {"name": "r²SCAN, with Bader's analysis of the density", "program": "our DFT code", "known_error": "In our tests on over 100 crystals, our DFT code's and VASP's mean charges of an element differed by 0.01 e in the median, and by about 0.3 e at most, in perchlorates, where our DFT code's match a calculation with all the electrons."}, "notes": ["Sites are numbered by element in the order of the structure's list, and are given only where an element's atoms differ by 0.05 e or more.", "A Bader charge is not an oxidation state: in a salt it's usually smaller, and in an alloy it also counts how the atoms share the space.", "Our own script averages the atoms' charges, and gives any maximum of the density on a bond between two like atoms of a non-metal or metalloid to those atoms.", "Electrons between the atoms, as in an electride, count as an atom's unless the density has a maximum there.", "The remaining notes are on the crystal's structure and ground state.", "r²SCAN leaves the 4f electron of trivalent Ce at the Fermi level, which can make an insulator a metal. A partly filled 4f shell has several states in r²SCAN, and a calculation can end in one that is up to 0.1 eV per atom above the lowest. r²SCAN puts the magnetic metals Cr, Fe and Co too low in energy beside many of their compounds, so one that has been made can seem unstable, most of all where that element is among its competing phases.", "r²SCAN can give a metal moments that are too large, or that the real one lacks, and can choose the wrong order."], "caution": "The crystal's structure or ground state is in some doubt; see the notes after the results.", "structure": {"cell": {"a": 4.943, "b": 4.23, "c": 8.525, "beta": 95.45}, "sites": [["Ce", "2e", 0.1982, 0.25, 0.4612], ["Ce", "2e", 0.7402, 0.25, 0.8961], ["Co", "2e", 0.113, 0.25, 0.8111], ["Ge", "2e", 0.6801, 0.25, 0.2518]], "relaxed_in": "r²SCAN", "starting_structure": "a calculated one from the Alexandria database"}, "values": {"mean_charges_e": {"Ce": 0.99, "Co": -0.76, "Ge": -1.21}, "charges_of_unlike_sites_e": {"Ce1": 0.91, "Ce2": 1.07}, "mean_basin_volumes_Å3": {"Ce": 23.1, "Co": 17.8, "Ge": 24.8}}, "ground_state": {"method": "r²SCAN", "program": "our DFT code", "energy_above_hull_meV_per_atom": 40, "magnetic_order": "ferromagnetic", "kind_of_order_is_decided_in_this_method": false}, "notes_on_the_results": {"notes": ["The remaining notes are on the crystal's structure and ground state.", "The crystal lies 40 meV per atom above another structure of this formula, one from our own calculations in space group Pmmn.", "The magnetic order is undecided, since the lowest states are too close to rank with confidence."]}, "run_times": {"this_property": ["Our DFT code, r²SCAN single point with Bader charges (8 atoms, 480 k-points, spin-polarised): 2.8 min on 16 vCPUs (Intel Xeon)."]}}